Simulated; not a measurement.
{"property": "core-level binding energies and their shifts (XPS)", "surface": "bare Co(0001)", "species": "BuOH (butanol), adsorbed whole. Its O is bonded to 1 Co of the surface.", "structure_from": "r²SCAN+rVV10 in our DFT code relaxed it, after a search with a learned potential. It's the lowest structure found in which the adsorbate stays whole, and its reactions, which may lead lower, weren't searched for. In that functional it lies at -1.00 eV from the clean slab and the free adsorbate.", "series": ["Core levels after adsorption of water and the alcohols, ROH, on bare Co(0001), changing the group R", "Core levels after adsorption of butyl compounds, BuX, on bare Co(0001), changing the head group X", "Core levels after adsorption of BuOH on the close-packed faces of bare metals, changing the metal", "Core levels after adsorption of BuOH on the metals, nitrides and oxides that meet in selective deposition, changing the surface"], "slab": "The slab was cut from the bulk crystal, with 4 atomic layers. The lowest 2 are held at the bulk's places. Here its cell has 64 Co, 4 C, O and 10 H in all, on 0.84 nm², which makes 1.19 of the added species per nm².", "definition": "A binding energy is the energy that takes one electron out of that atom's core shell, with the other electrons relaxed and the nuclei held, as in the main line of an X-ray photoelectron spectrum (XPS). It counts from the Fermi level. For a shift from a gas, the clean face's work function is added. A shift is this line less the other, so that a positive one is a higher binding energy. Its initial-state part is the change in the depth of the shell's Kohn–Sham level without a hole, and its final-state part is the rest, which is negative where the hole is better screened. Satellites, multiplets and vibrations are left out.", "method": "Plane-wave PAW DFT in VASP 6.6.1, in r²SCAN, RPBE and PBEsol, all on that one structure, with a cutoff of 450 eV, real-space projectors, Gaussian smearing of 0.15 eV, a shifted 3×3 mesh, and the Coulomb kernel cut off across the vacuum. The PAW files are Co, C, O and H. Each energy is the difference of two self-consistent total energies, with and without the hole (ΔSCF). The hole is spherical and has no spin, and the rest of the core is frozen. The runs are spin-polarised, with a free moment. The electron goes to the Fermi level. Our own classical correction, for a charge and its mirror image with the calculated dipole, takes out the repulsion of the hole's periodic images. Charges are Bader's, from critic2, and count the hole's own. They're only a rough guide to a shift, since a hole makes its atom's basin swell, and the border between two atoms of one element moves easily. So a species' gain of Bader electrons overstates what the hole draws from the slab, most of all where its atom is bonded to the surface. A bond here is a distance within about 0.4 Å of the sum of two covalent radii.", "scale": "The calculation gives only differences, so each functional is made to match one measured line of each element, which no shift depends on: O 1s at 539.9 eV in H2O gas (as given by Ozaki et al., 2016); C 1s at 290.84 eV in CH4 gas (as given by Wang and Chong, 2025); Co 2p3/2 at 778.06 eV from the Fermi level in CoTe₂ (as given by Shelke et al., 2025).", "known_errors": "Our lab check was on faces of metals, clean and with atoms or small molecules. r²SCAN missed 19 measured shifts of the substrate's own top atoms by 0.07 eV on average, or 20% of their mean size (RPBE by 0.06 eV and PBEsol by 0.06 eV), and by 0.1 at most, and had the right sign in 15 of the 15 of 0.2 eV or more. It missed 34 binding energies by 0.20 eV on average, or 0.05% (RPBE by 0.26 eV and PBEsol by 0.27 eV), and by 0.7 at most. In a change of those from one species or surface to another it missed by 0.29 eV, or 23% of the changes' mean size. That met our own marks. It had no case like this one, with such a species on this sort of substrate, so these values' errors may be larger. The scale of Co is set in a metallic crystal, and carries over to other materials less well. On such scales r²SCAN's binding energies of gases were off from measurements by -0.1 to +0.1 eV for Sn, -1.2 to -0.3 eV for Ti, -1.1 to -0.3 eV for Cr, +0.3 to +0.4 eV for Fe and +0.2 to +0.9 eV for Co (at most 0.3%), and no other element was tested. A distance between such a line and another element's has that error too, and shifts between like compounds should be surer. On the molecules by which we chose the PAW files, r²SCAN's shifts differed on average from those of all-electron PySCF, whose whole core relaxes, by 0.03 eV for O (2%; 8 molecules; 0.05 eV in the final-state part alone), 0.05 eV for C (1%; 10 molecules; 0.03 eV in the final-state part alone) and 0.04 eV for Co (5%; 2 molecules; 0.17 eV in the final-state part alone). In tests on Al, Cu or Ru, a line moved by 0.02 eV on average and 0.07 at most with the holes twice as far apart, at the same coverage (6 holes, in PBEsol); by 0.01 eV on average and 0.02 at most with a finer k-mesh (6 holes, in PBEsol); by 0.04 eV on average and 0.14 at most with a cutoff of 600 eV and exact projectors (6 holes, in r²SCAN). At the top of a tall species the holes' distance moved one by 0.11 eV. No thicker slab of a metal was tested. No shift of a surface species from a free molecule was checked against measurements, and such a one also has the error of the face's vacuum level. The lines are for this coverage, and include the field of the species in the other cells. In three PBEsol tests outside metals, a quarter of the coverage moved a line by 0.14 to 0.37 eV, or 14 to 27% of the species' change to the vacuum level. A line also depends on its structure: bonds 0.02 Å shorter moved one molecule's Hf 4f by 0.22 eV.", "substrate": {"about": "Its own lines are of a hole in a supercell of 36 atoms of the bulk crystal, at the slab's calculated lattice. The scales' crystals have lattices of their own, so even a pure metal's line can differ a little from the one that sets its scale.", "binding_energy_eV": {"Co 2p3/2": {"r²SCAN": 778.42, "RPBE": 778.29, "PBEsol": 778.35}}, "clean_face's_work_function_eV": {"r²SCAN": 5.01, "RPBE": 4.78, "PBEsol": 5.1}, "work_function_with_the_species_in_r²SCAN_eV": 3.79}, "lines": [{"line": "O 1s", "atom": "O1", "which_is": "O in BuOH, bonded to H and C, and to Co of the surface", "atoms_like_it_with_itself": 1, "bond_lengths_ang": {"H": [0.97], "C": [1.45], "surface Co": [2.12]}, "height_over_the_clean_face's_outermost_heavy_atom_ang": 2.3, "binding_energy_eV": {"r²SCAN": 533.03, "RPBE": 533.04, "PBEsol": 533.03}, "shifts": [{"from": "free BuOH's O bonded to H and C", "eV": {"r²SCAN": -0.6, "RPBE": -0.78, "PBEsol": -0.57}, "initial-state_part_in_r²SCAN_eV": 2.38, "final-state_part_in_r²SCAN_eV": -2.98}], "in_r²SCAN": {"bader_charge_without_and_with_the_hole_e": [-1.2, -0.94], "species'_gain_of_bader_electrons_with_the_hole": 0.41, "correction_for_the_hole's_images_already_included_eV": -0.05}}, {"line": "C 1s", "atom": "C2", "which_is": "C in BuOH, bonded to 2 H, O and C", "atoms_like_it_with_itself": 1, "bond_lengths_ang": {"H": [1.09, 1.1], "O": [1.45], "C": [1.51]}, "height_over_the_clean_face's_outermost_heavy_atom_ang": 3.2, "binding_energy_eV": {"r²SCAN": 286.46, "RPBE": 286.43, "PBEsol": 286.35}, "shifts": [{"from": "free BuOH's C bonded to 2 H, O and C", "eV": {"r²SCAN": -0.62, "RPBE": -0.79, "PBEsol": -0.65}, "initial-state_part_in_r²SCAN_eV": 1.58, "final-state_part_in_r²SCAN_eV": -2.2}], "in_r²SCAN": {"bader_charge_without_and_with_the_hole_e": [0.44, -0.63], "species'_gain_of_bader_electrons_with_the_hole": 0.41, "correction_for_the_hole's_images_already_included_eV": -0.11}}, {"line": "C 1s", "atom": "C3", "which_is": "C in BuOH, bonded to 2 H and 2 C", "atoms_like_it_with_itself": 2, "bond_lengths_ang": {"H": [1.1, 1.1], "C": [1.52, 1.52]}, "height_over_the_clean_face's_outermost_heavy_atom_ang": 3.5, "doubt": "With a hole in every cell the work function is under 2 eV, so the species probably draws too many electrons. In one such test, putting the holes twice as far apart cut those by 30%, and the line by 0.11 eV.", "binding_energy_eV": {"r²SCAN": 284.95, "RPBE": 285.01, "PBEsol": 284.9}, "shifts": [{"from": "free BuOH's C bonded to 2 H and 2 C (the mean of 2 such atoms, at 290.44 eV in r²SCAN, which lie from 290.39 to 290.48)", "eV": {"r²SCAN": -0.47, "RPBE": -0.61, "PBEsol": -0.5}, "initial-state_part_in_r²SCAN_eV": 1.46, "final-state_part_in_r²SCAN_eV": -1.93}], "in_r²SCAN": {"bader_charge_without_and_with_the_hole_e": [0.01, -1.1], "species'_gain_of_bader_electrons_with_the_hole": 0.34, "correction_for_the_hole's_images_already_included_eV": -0.18}}, {"line": "C 1s", "atom": "C4", "which_is": "C in BuOH, bonded to 3 H and C", "atoms_like_it_with_itself": 1, "bond_lengths_ang": {"H": [1.09, 1.09, 1.1], "C": [1.52]}, "height_over_the_clean_face's_outermost_heavy_atom_ang": 3.7, "doubt": "With a hole in every cell the work function is under 2 eV, so the species probably draws too many electrons. In one such test, putting the holes twice as far apart cut those by 30%, and the line by 0.11 eV.", "binding_energy_eV": {"r²SCAN": 284.75, "RPBE": 284.83, "PBEsol": 284.67}, "shifts": [{"from": "free BuOH's C bonded to 3 H and C", "eV": {"r²SCAN": -0.66, "RPBE": -0.78, "PBEsol": -0.69}, "initial-state_part_in_r²SCAN_eV": 1.19, "final-state_part_in_r²SCAN_eV": -1.85}], "in_r²SCAN": {"bader_charge_without_and_with_the_hole_e": [0.02, -1.11], "species'_gain_of_bader_electrons_with_the_hole": 0.31, "correction_for_the_hole's_images_already_included_eV": -0.21}}, {"line": "Co 2p3/2", "atom": "Co5", "which_is": "surface Co bonded to 9 Co, and to O of the species", "atoms_like_it_with_itself": 1, "bond_lengths_ang": {"Co": "2.48 to 2.50", "species O": [2.12]}, "height_over_the_clean_face's_outermost_heavy_atom_ang": 0.2, "doubt": "The atom has a moment, so its measured line is split by the hole's spin, and this is only about the mean of those parts.", "binding_energy_eV": {"r²SCAN": 778.31, "RPBE": 778.15, "PBEsol": 778.21}, "shifts": [{"from": "the substrate's own line", "eV": {"r²SCAN": -0.11, "RPBE": -0.15, "PBEsol": -0.14}, "initial-state_part_in_r²SCAN_eV": -0.17, "final-state_part_in_r²SCAN_eV": 0.06}], "in_r²SCAN": {"bader_charge_without_and_with_the_hole_e": [0.17, 0.05], "moment_without_and_with_the_hole_muB": [1.87, 0.57], "correction_for_the_hole's_images_already_included_eV": 0.0}}], "agreement_of_the_functionals": {"shifts_whose_sign_they_agree_on": 5, "shifts_whose_sign_they_disagree_on": 0, "their_mean_span": "0.14 eV, or 28% of the shifts' mean size"}, "clean_face's_top_atoms'_binding_energies_in_r²SCAN_eV": ["Co bonded to 9 Co, 0.0 Å deep: 778.28", "Co bonded to 12 Co, 1.9 Å deep: 778.47"], "structure": {"about": "In Å, with z along the outward normal. The atoms with lines are numbered, and the rest of the species and the slab's nearest atoms follow.", "cell_ang": [[9.853, 0.0, 0.0], [-4.927, 8.533, 0.0], [0.0, 0.0, 21.0]], "atoms": ["O1 0.00 0.00 0.00", "C2 -0.92 -0.58 0.96", "C3 -2.16 1.62 1.28", "C4 -3.54 2.27 1.40", "Co5 -0.18 -0.05 -2.11", "C -2.25 0.13 1.01", "H -4.09 1.85 2.24", "H -3.46 3.35 1.53", "H -4.13 2.09 0.49", "H -1.58 1.81 2.19", "H -1.62 2.11 0.45", "H -2.86 -0.36 1.78", "H -2.79 -0.04 0.06", "H -0.43 -0.56 1.94", "H -1.03 -1.62 0.64", "H 0.18 0.92 0.24", "Co -2.66 -0.05 -2.27", "Co 1.03 0.66 -4.17", "Co -0.19 -1.45 -4.17", "Co 2.30 -0.04 -2.28", "Co 1.06 -2.19 -2.28", "Co -1.40 0.66 -4.16", "Co -1.42 -2.20 -2.28", "Co -1.41 2.11 -2.28", "Co 1.07 2.11 -2.29", "Co -3.88 2.09 -2.27", "Co 4.75 -0.04 -2.27", "Co -3.88 -2.18 -2.27", "Co 2.28 -1.47 -4.20", "Co -2.65 -1.46 -4.20", "Co 3.51 2.09 -2.26", "Co -0.19 2.81 -4.20", "Co 2.29 -4.31 -2.27"]}, "run_times": ["the ground state of a slab in VASP, in PBEsol and then RPBE and then r²SCAN (79 atoms): 6,906 s on 16 vCPUs (Intel Xeon).", "a core hole of a slab in VASP, in PBEsol and then RPBE and then r²SCAN, 5 runs (79 atoms): 4,256 to 7,573 s each on 16 vCPUs (AMD EPYC, Intel Xeon)."]}